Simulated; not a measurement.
{"step": "Si2H6* → 2 SiH3*", "face": "tetragonal MoSi₂(110)", "about": "Part of a network of reactions for the thermal atomic layer deposition of MoSi2 on itself. The slab was cut from the crystal at rev-vdW-DF2's lattice (a = 3.215, c = 7.867 Å), and is 6.8 Å thick, with its lowest 50% of atoms held and Mo and Si outermost. In rev-vdW-DF2 its surface energy is 8% above that of the lowest face that was tried, (112), at chemical potentials midway between those of the film's equilibria with its two neighbouring solids. In rev-vdW-DF2's tests of this slab with Cl, CO and an adatom, a finer k-mesh than the energies' moved an energy of adsorption by up to 0.005 eV (0.2%), a wider cell (where the site was the same) by 0.007 eV (0.3%), and more held layers by 0.04 eV (2.1%), where the percentages are of those energies' mean size. The film is taken to be this form of the crystal, though it may grow in another, or be amorphous.", "method": "Plane-wave PAW DFT in our DFT code. rev-vdW-DF2 made the structures and vibrations, from starts that learned potentials proposed, and r²SCAN+rVV10, optB88-vdW and RPBE are single points on those structures. optB88-vdW is close kin to rev-vdW-DF2, so their agreement shows little, and RPBE has no dispersion, so it binds large fragments too weakly. A star marks what is adsorbed. Each fragment is alone in its cell on a clean face, where a film that grows is crowded and rough. Energies are electronic, with no zero-point energy unless they say so. The slab is Mo28Si56, with its lowest 42 atoms held, in a cell of 1.25 nm² by 22.5 Å, with a dipole correction. Its k-mesh is 2×2 shifted for structures and 3×3 for energies, which are extrapolated from a Gaussian smearing of 0.2 eV. Each energy had a search for lower electronic states. rev-vdW-DF2's also tested for a magnet, and the other methods have spin only where it found one. Wavenumbers are with the slab held still, so by the reduced mass the stretch of a bond to one of its atoms is too low, by up to about half where that atom is much the lighter. Reactants and products are each at their lowest found, and apart, from runs that aren't among those timed here. For a metal complex that any cycle doses, a whole silane, H2, O2, O3 and N2O, that is only among the forms in which it lands from the gas. Free molecules and solids were relaxed in rev-vdW-DF2 too, in cells and meshes of their own, and each method has one cutoff for them and the slab. Atoms count as bonded within 1.22 times the sum of their covalent radii plus 0.1 Å, and hollows of different stacking aren't told apart.", "search": "The learned potential PET-MAD began 18 scans and 40 guesses with the bonds half made, and refined the lowest, which it also tried at 24 other places. Another learned potential climbed from 32 copies of the lowest tops. DFT tried 3 of the lowest paths, and a lower one may exist. Moves between sites and conformers are taken to be faster than the step. One calculator jumped between all these structures, which is the likely cause of any warning on its trajectory's energy.", "known_errors": ["Against 15 barriers of small molecules on Ru, Rh, Ir and NiAl, derived from measurements (three are those of functionals that match molecular beams, one of them RPBE), the mean absolute error was 0.41 eV (46% of the mean size) in rev-vdW-DF2, 0.50 (55%) in r²SCAN+rVV10, 0.35 (39%) in optB88-vdW and 0.16 (18%) in RPBE. On average rev-vdW-DF2 put the 7 from the gas 0.56 eV (77%) too low, the 5 splittings on the surface 0.29 eV (31%) too low and the 3 recombinations 0.28 eV (22%) too high. In rev-vdW-DF2, 29 differences between them of over 0.2 eV (0.87 on average) were 58% off, and 86% had the right sign. So rev-vdW-DF2 missed our pass mark (0.2 eV and 25%, with differences under 50% off and 85% right in sign). RPBE met it. Trends between faces are barely tested. No measured case had a halogen, a precursor or a large ligand, or was on Mo or a silicide.", "A random 162 steps were searched again on PET-MAD alone, about three times as hard and from another seed. In rev-vdW-DF2 its top was over 0.1 eV lower (about 14% of a typical barrier) in 24, and that much higher in 11. Only 10 of the lower ones were converged saddles that lead to the products, and those were at most 0.5 eV lower.", "As a test of the program alone, VASP made r²SCAN+rVV10 single points on the same structures for 1099 steps of smaller fragments without spin. Its barriers differed from our DFT code's by a mean 0.004 eV (0.6% of their mean size), and by at most 0.03."], "outcome": "The top is a saddle that was converged on DFT's forces, with a negative curvature along its mode. DFT relaxations from its two sides gave the structures before and after it. Those could stop at 0.05 eV/Å, so either may be a shelf and no true minimum.", "top_above_the_reactants_eV": {"rev-vdW-DF2": 0.39, "r²SCAN+rVV10": 0.46, "optB88-vdW": 0.36, "RPBE": 0.44, "range": "0.10 eV, 24% of their mean size (0.10 eV without RPBE)"}, "top_above_the_free_molecule_eV": {"rev-vdW-DF2": -1.77, "r²SCAN+rVV10": -1.85, "optB88-vdW": -1.56, "RPBE": -0.72, "range": "1.13 eV, 77% of their mean size (0.29 eV without RPBE)", "signs": "agree"}, "reaction_energy_eV": {"rev-vdW-DF2": 0.0, "r²SCAN+rVV10": 0.1, "optB88-vdW": -0.08, "RPBE": 0.01, "range": "0.18 eV, of values near zero (0.18 eV without RPBE)", "signs": "differ"}, "rates": {"about": "By transition-state theory, at kT/h over the highest in free energy of the top and the two sides, with no tunnelling, diffusion or count of equivalent paths. Where two fragments meet, a constant is per site, and is to be multiplied by both coverages. The adsorbate's atoms vibrate harmonically on a rigid slab, with imaginary modes and those under 50 cm⁻¹ raised to that, which understates the entropy of what is loosely bound.", "°C": [200, 300, 400], "forward": {"rev-vdW-DF2_zero_point_change_to_the_top_eV": 0.0, "rev-vdW-DF2_prefactor_over_the_top_at_300_°C_per_s": "3.4e+12", "log10_rate_constant_per_s": {"rev-vdW-DF2": [8.4, 9.1, 9.6], "r²SCAN+rVV10": [7.6, 8.4, 9.0], "optB88-vdW": [8.7, 9.4, 9.9], "RPBE": [7.8, 8.7, 9.2], "range": [1.1, 1.0, 0.9], "range_without_RPBE": [1.1, 1.0, 0.9]}}, "backward": {"rev-vdW-DF2_zero_point_change_to_the_top_eV": -0.01, "rev-vdW-DF2_prefactor_over_the_top_at_300_°C_per_s": "3.3e+12", "log10_rate_constant_per_s": {"rev-vdW-DF2": [8.4, 9.2, 9.7], "r²SCAN+rVV10": [8.7, 9.4, 9.9], "optB88-vdW": [7.9, 8.7, 9.3], "RPBE": [8.0, 8.8, 9.4], "range": [0.8, 0.7, 0.6], "range_without_RPBE": [0.8, 0.7, 0.6]}}, "from_the_gas": {"about": "Of an ideal gas that is trapped at every collision, and then either leaves or takes this step, on 15 sites a nm².", "collisions_per_site_and_s_at_10_Pa": [10000.0, 9300.0, 8600.0], "log10_chance_per_collision": {"rev-vdW-DF2": [0.0, 0.0, 0.0], "r²SCAN+rVV10": [0.0, 0.0, 0.0], "optB88-vdW": [0.0, 0.0, 0.0], "RPBE": [0.0, 0.0, -0.1], "range": [0.0, 0.0, 0.1], "range_without_RPBE": [0.0, 0.0, 0.0]}}}, "in_rev-vdW-DF2": {"apart": {"Si2H6*": "Si to 1 Mo and 1 Si (×2); H to 1 Mo (×2)", "SiH3*": "Si to 1 Mo and 1 Si; H to 1 Mo"}, "along_the_path": {"before": {"eV_against_the_top_on_the_structures_mesh": -0.34, "parting_Si1–Si5_Å": 2.65, "bonded": "Si to 1 Mo and 1 Si (×2); H to 1 Mo (×2)"}, "top": {"eV_against_the_top_on_the_structures_mesh": 0.0, "parting_Si1–Si5_Å": 3.24, "bonded": "Si to 1 Mo and 2 Si; H to 1 Mo (×2); Si to 1 Mo and 1 Si"}, "after": {"eV_against_the_top_on_the_structures_mesh": -0.39, "parting_Si1–Si5_Å": 3.61, "bonded": "Si to 1 Mo and 1 Si (×2); H to 1 Mo (×2)"}}, "at_the_top": {"bonds_to_the_slab_Å": {"Si1–Mo(s)": [2.52], "Si1–Si(s)": [2.59, 2.59], "H4–Mo(s)": [1.86], "Si5–Si(s)": [2.4], "Si5–Mo(s)": [2.55], "H6–Mo(s)": [1.86]}, "own_bonds_Å": {"Si1–H2": 1.5, "Si1–H3": 1.51, "Si1–H4": 1.69, "Si5–H6": 1.67, "Si5–H7": 1.5, "Si5–H8": 1.5}, "bader_charge_e": -0.32, "bader_charges_e": {"Si1": 1.65, "H2": -0.64, "H3": -0.64, "H4": -0.52, "Si5": 1.68, "H6": -0.55, "H7": -0.64, "H8": -0.65}, "work_function_eV": {"clean": 4.45, "with_it": 4.51}, "d_band_centre_of_the_bonded_atoms_when_clean_eV": -0.11, "largest_move_of_a_slab_atom_Å": 0.33, "wavenumbers_cm-1": "201i 94 123 197 282 286 302 400 458 470 540 603 632 710 893 985 1132 1249 1430 1444 1992 2102 2116 2128", "structure_Å": "Si1 0.00 0.00 2.08; H2 0.79 -0.15 3.34; H3 -1.32 0.55 2.59; H4 -0.21 -1.64 1.76; Si5 3.21 0.44 2.20; H6 4.79 0.13 1.77; H7 2.97 -0.75 3.07; H8 3.34 1.67 3.05; Si(s) 1.75 0.73 0.32; Si(s) -0.84 1.22 -0.05; Mo(s) 0.04 -1.34 -0.06; Mo(s) 4.38 0.16 -0.04"}}, "doubts": ["Some of these results are doubtful; see the notes after them."], "notes_on_the_results": {"doubts": ["On PET-MAD the molecule broke as it landed in 9 of 40 tries, so it probably also has a faster way to split than this one."]}, "run_times": ["a search for a fragment's poses with the learned potential PET-MAD (92 atoms): 414 s on 16 vCPUs (AMD EPYC).", "a search for a step's saddles with the learned potential PET-MAD (92 atoms): 769 s on 16 vCPUs (AMD EPYC).", "rev-vdW-DF2 search for a saddle and its ends in our DFT code, with the learned potential PET-MAD choosing the steps, 2 runs (92 atoms): 239 to 503 s each on 16 vCPUs (AMD EPYC).", "rev-vdW-DF2 relaxation of a slab in our DFT code (84 atoms): 23 s on 16 vCPUs (AMD EPYC).", "rev-vdW-DF2 single point on a slab in our DFT code, with a search for lower electronic states, 3 runs (84 to 92 atoms): 35 to 741 s each on 16 vCPUs (AMD EPYC, Intel Xeon).", "r²SCAN+rVV10 single point on a slab in our DFT code, with a search for lower electronic states, 2 runs (84 to 92 atoms): 128 to 251 s each on 16 vCPUs (AMD EPYC, Intel Xeon).", "optB88-vdW single point on a slab in our DFT code, with a search for lower electronic states, 2 runs (84 to 92 atoms): 38 to 63 s each on 16 vCPUs (Intel Xeon).", "RPBE single point on a slab in our DFT code, with a search for lower electronic states, 2 runs (84 to 92 atoms): 31 to 101 s each on 16 vCPUs (AMD EPYC, Intel Xeon).", "searches for saddles and their ends with a learned potential, and not DFT (92 atoms): 21 s on one shared H100.", "rev-vdW-DF2 force constants of an adsorbate by finite differences in our DFT code, 2 runs (92 atoms): 215 to 280 s each on 16 vCPUs (AMD EPYC)."]}